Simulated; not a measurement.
{"formula": "La3NiIr2Zn3", "space_group": "P-62m", "property": "surface energy and work function", "of": {"face": "(1 1 -2 0)", "terminations": ["2 Zn, with NiIr2 at 0.81 Å beneath it as cut", "Zn, with 2 La at 0.09 Å beneath it as cut"]}, "method": {"name": "r²SCAN on a slab", "program": "dft", "known_error": "In our r²SCAN tests, work functions were 0.2 eV too low on average and up to 0.7 (37 faces of 16 crystals), and five elements' mean surface energies within 21% of measurement; compounds' are untested."}, "notes": ["The slab has no spin, so any moment that Ni would take up at the face is left out.", "The surface stress is rough: in our test on one face of a metal, it went from 0.8 to 1.9 N/m with the mesh and the thickness.", "The slab's two sides differ, so its energy and stress are their means, and any pair of numbers is in the order of the terminations.", "The slab is bare and stoichiometric. A learned potential (PET-OMat) chose its cut and starting positions, from which r²SCAN relaxed it, with its middle held. A reconstruction may have been missed, and no other thickness was tried.", "The values leave out spin–orbit coupling."], "values": {"mean_surface_energy_J_per_m2": 1.07, "work_function_eV": [4.07, 2.46], "mean_tensile_surface_stress_averaged_over_directions_N_per_m": 0.8, "outer_atoms_move_out_from_slab_middle_A": [{"Zn": -0.22}, {"Zn": -0.39}]}, "structure": {"cell": {"a": 7.319, "c": 3.975}, "sites": [["La", "3f", 0.4181, 0, 0], ["Ni", "1a", 0, 0, 0], ["Ir", "2d", "1/3", "2/3", 0.5], ["Zn", "3g", 0.7785, 0, 0.5]], "relaxed_in": "r²SCAN", "starting_structure": "a calculated one from the Open Quantum Materials Database", "slab": {"atoms": 27, "thickness_A": 11.0, "surface_cell": {"a": 3.97, "b": 12.68, "gamma": 90.0}}}, "ground_state": {"method": "r²SCAN", "program": "dft", "energy_above_hull_meV_per_atom": 15, "magnetic_order": "none"}, "notes_on_the_results": {"notes": ["The cut breaks 19.8 La–Zn (3.30 to 3.31 Å), 7.9 Ir–Zn (2.94 Å), 7.9 La–Ir (2.96 Å), 7.9 La–La (3.80 Å) and 2.0 La–Ni (3.06 Å) bonds per nm², for the two new faces together.", "Another cut of this face gives 1.14 J/m², as the mean of its two sides."]}, "run_times": {"this_property": ["The learned potential PET-OMat, first guess at the structure, which DFT may not use (9 atoms): 9 s on 4 vCPUs (AMD EPYC).", "The learned potential PET-OMat, screening and relaxations of candidate slabs, 4 runs (at most 112 atoms): from 20 s (1 face) to 4.0 min (10 faces) on 16 vCPUs (AMD EPYC), summing to 6.0 min.", "r²SCAN relaxation in a fixed cell, 5 runs (cell with vacuum): from 16 s (27 atoms, 25 k-points, 5 steps) to 5.8 min (54 atoms, 20 k-points, 9 steps) on 16 vCPUs, summing to 9.5 min.", "r²SCAN single point, 7 runs: from 17 s (27 atoms, 64 k-points, cell with vacuum) to 3.0 min (36 atoms, 56 k-points, cell with vacuum) on 16 vCPUs, summing to 8.4 min.", "r²SCAN single point, 3 runs (9 atoms): from 49 s (1,088 k-points) to 3.1 min (1,260 k-points) on 4 vCPUs (Intel Xeon), summing to 6.9 min.", "Together these used 6.9 vCPU-hours.", "These runs were for 5 cuts of its faces together."]}}